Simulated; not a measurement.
{"molecule": "TiH2F2", "what": "The cross section and rate for the ionisation of difluorodihydridotitanium by electrons, with its polarisability, in the gas", "formula": "H2F2Ti", "about": "Each species is calculated as one molecule in vacuum, in its lowest form found. Molecules are chosen to fill series, and some have never been made.", "series": ["The ions of MH2F2, in the gas", "The ions of TiF2X2, in the gas", "The ions of TiHₙF2, in the gas", "The ions of TiH₄₋ₙFₙ, in the gas", "The ions of TiH2Fₙ, in the gas"], "method": {"structure": "The lowest form found of the neutral, a singlet, from starts that the learned potential OrbMol-v2 proposed. It was relaxed in ωB97X-D3(BJ), in PySCF.", "cross_section": "The binary-encounter-Bethe (BEB) model of Kim and Rudd (Phys. Rev. A 50, 3954), a formula with no fitted constant, on the binding and kinetic energies of Hartree–Fock orbitals from PySCF 2.15.1. Those are in def2-TZVP. The level with the largest share (70%) of the orbital that ωB97X-D3(BJ)'s ion lacks is moved to ωB97M-V's vertical ionisation energy, as is any that lies above that, and the others keep Hartree–Fock's energies, which are often too deep. The rates depend strongly on those levels, so they're rougher than the peak. It's the total over all the ions that a collision gives, but leaves out excitation followed by autoionisation. Orbitals of like energies are listed together. Atoms beyond Ne have that basis uncontracted, and SBKJC core potentials, after Huo and Kim (Chem. Phys. Lett. 319, 576). Ionisation from those cores is left out.", "on_G₀W₀'s_levels": "The same sum, on ωB97X-D3(BJ)'s orbitals in that basis, with their binding energies from PySCF's G₀W₀ (density-fitted, by analytic continuation), and with no level moved. Each estimates a band of the photoelectron spectrum, without spin–orbit coupling, though beyond about 20 eV a real band often breaks up into satellites. Levels that DFT puts deeper than 40 eV only keep DFT's energies, and are marked so. A level's make-up is Löwdin's, in the free atoms' orbitals.", "dipole_and_polarisability": "ωB97M-V without its VV10 term, in PySCF, with all electrons in x2c-TZVPPall and diffuse functions. The polarisability is the electronic part alone, from the dipole in small static fields."}, "checks_against_measurements": ["On 1 measured peak cross section of a transition metal's compound, BEB on Hartree–Fock's levels is off by 0.30 Å² (2.0%), but that is too few to judge. BEB on G₀W₀'s levels is off by 9.7%.", "The rates, and the cross sections away from the peak, aren't checked.", "On 23 measured first photoelectron bands of transition metals' compounds (mostly closed shells), G₀W₀ is off by a mean of 0.25 eV (2.6%) and at most 0.7 eV, which passes the limit of 5% that was set beforehand. Their deeper levels aren't checked.", "On 16 measured polarisabilities (of hydrides, halides, three metallocenes and OsO4), ωB97M-V is off by a mean of 0.31 Å³ (3.6%), which passes the limit of 6% that was set beforehand, as do its trends. It had no case like this one, so this counts as unchecked."], "vertical_ionisation_energy_eV": {"ωB97M-V": 12.08, "PBE0-D3(BJ)": 11.86, "r²SCAN-D4": 11.68, "B2GP-PLYP-D3(BJ)": 11.97, "CCSD(T)": 11.96}, "Hartree–Fock_orbitals_[binding_eV,kinetic_eV,electrons]": [[13.1, 36.5, 2, "moved to the ionisation energy"], [13.3, 21.9, 2], [17.8, 82.5, 4], [18.2, 80.7, 4], [18.9, 85.5, 4], [42.4, 108.0, 4], [54.2, 66.4, 6], [84.5, 37.7, 2], [715.6, 1013.4, 4]], "BEB_cross_section_Å²": {"15 eV": 0.367, "20 eV": 1.26, "30 eV": 3.11, "50 eV": 4.78, "70 eV": 5.42, "100 eV": 5.65, "200 eV": 5.0, "500 eV": 3.23, "1000 eV": 2.04}, "its_peak": {"eV": 100, "Å²": 5.65}, "BEB_rate_coefficient_for_Maxwellian_electrons_m³_per_s": {"kT = 2 eV": {"value": 4.6e-17, "with_the_methods'_highest_and_lowest_ionisation_energies": [4.6e-17, 5.4e-17]}, "kT = 3 eV": {"value": 5.4e-16, "with_the_methods'_highest_and_lowest_ionisation_energies": [5.4e-16, 5.9e-16]}, "kT = 5 eV": {"value": 4.6e-15, "with_the_methods'_highest_and_lowest_ionisation_energies": [4.6e-15, 4.9e-15]}, "kT = 10 eV": {"value": 3e-14, "with_the_methods'_highest_and_lowest_ionisation_energies": [3e-14, 3.1e-14]}}, "on_G₀W₀'s_levels": {"G₀W₀_levels_[binding_eV,kinetic_eV,electrons,make-up]": [[12.0, 41.8, 2, "57% H 1s, 36% Ti 3d"], [12.4, 24.5, 2, "62% H 1s"], [15.6, 84.4, 4, "96% F 2p"], [15.9, 82.7, 4, "91% F 2p"], [16.5, 87.4, 4, "85% F 2p"], [36.5, 109.9, 4, "90% F 2s"], [46.6, 65.3, 6, "96% Ti 3p", "DFT's"], [71.7, 37.0, 2, "97% Ti 3s", "DFT's"], [674.2, 1012.9, 4, "100% F 1s", "DFT's"]], "BEB_cross_section_Å²": {"12 eV": 0.000207, "15 eV": 0.466, "20 eV": 1.76, "30 eV": 3.8, "50 eV": 5.64, "70 eV": 6.34, "100 eV": 6.57, "200 eV": 5.77, "500 eV": 3.7, "1000 eV": 2.33}, "its_peak": {"eV": 98, "Å²": 6.57}, "BEB_rate_coefficient_for_Maxwellian_electrons_m³_per_s": {"kT = 2 eV": 6.4e-17, "kT = 3 eV": 7.2e-16, "kT = 5 eV": 6e-15, "kT = 10 eV": 3.7e-14}, "agreement": "Its first level, at 12.00 eV, is 1% below ωB97M-V's vertical ionisation energy. Its peak is 16% above that on Hartree–Fock's levels, and its rate at kT = 3 eV is 35% above theirs."}, "in_ωB97M-V": {"dipole_moment_D": 0.47, "mean_polarisability_Å³": 5.83}, "atoms_in_ωB97X-D3(BJ)_Å": "Ti 0.000 0.000 0.000; H 1.240 -0.895 -0.691; H 0.558 1.577 0.134; F -0.291 -0.616 1.605; F -1.360 -0.012 -1.091", "run_times": ["ωB97X-D3(BJ) relaxations of a neutral species, with its vibrations, and its single points in four functionals and with spin–orbit coupling, and its ions at that structure, its Hartree–Fock orbitals and its dipole in small fields, in PySCF (5 atoms): 216 s on 4 vCPUs (AMD EPYC).", "ωB97X-D3(BJ) single points of a neutral and its cation, with the neutral's Hartree–Fock orbitals and G0W0 levels, in PySCF (5 atoms): 41 s on 4 vCPUs (Intel Xeon)."]}